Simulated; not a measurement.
{"formula": "HfAu8Zn2", "space_group": "C2/m", "property": "electric field gradients and quadrupole couplings", "method": {"name": "r²SCAN", "program": "dft", "known_error": "These runs use's own PAW data, which differ from the ground state's."}, "notes": ["The gradients are for atoms at rest. Vzz is the tensor's principal value of largest size. A coupling is the size of eQVzz/h, for the isotope's tabulated quadrupole moment Q (Stone, IAEA, INDC(NDS)-0833, 2021). A site's number counts its element's sites in the structure's order.", "Spin–orbit coupling is left out, which can move the gradients at and beside Hf and Au. In our tests it moved some heavy elements' by next to nothing, and Bi's in Bi₂Se₃ by over half."], "caution": "Some of these results are doubtful; see the notes after them.", "structure": {"cell": {"a": 14.609, "b": 4.034, "c": 6.679, "beta": 107.22}, "sites": [["Hf", "2a", 0, 0, 0], ["Au", "4i", 0.1072, 0, 0.4581], ["Au", "4i", 0.1788, 0, 0.9088], ["Au", "4i", 0.3574, 0, 0.8043], ["Au", "4i", 0.4587, 0, 0.2728], ["Zn", "4i", 0.2774, 0, 0.3443]], "relaxed_in": "r²SCAN", "starting_structure": "a calculated one from the Alexandria database"}, "values": {"sites": {"Hf": {"Vzz_1e21_V_per_m2": 3.68, "asymmetry": 0.27, "isotope": "177Hf", "quadrupole_coupling_size_MHz": 300, "highest_NQR_line_MHz": 63.7}, "Au1": {"Vzz_1e21_V_per_m2": -9.1, "asymmetry": 0.79, "Vzz_axis": "along c", "isotope": "197Au", "quadrupole_coupling_size_MHz": 120, "highest_NQR_line_MHz": 66.2}, "Au2": {"Vzz_1e21_V_per_m2": -4.35, "asymmetry": 0.69, "Vzz_axis": "along its bonds to Au and Zn", "isotope": "197Au", "quadrupole_coupling_size_MHz": 57.6, "highest_NQR_line_MHz": 31.0}, "Au3": {"Vzz_1e21_V_per_m2": 9.46, "asymmetry": 0.81, "Vzz_axis": "at 50° to its shortest bond (to Zn)", "isotope": "197Au", "quadrupole_coupling_size_MHz": 125, "highest_NQR_line_MHz": 69.1}, "Au4": {"Vzz_1e21_V_per_m2": -4.85, "asymmetry": 0.13, "Vzz_axis": "at 39° to its shortest bond (to Zn)", "isotope": "197Au", "quadrupole_coupling_size_MHz": 64.2, "highest_NQR_line_MHz": 32.2}, "Zn": {"Vzz_1e21_V_per_m2": 1.8, "asymmetry": 0.08, "isotope": "67Zn", "quadrupole_coupling_size_MHz": 5.32, "highest_NQR_line_MHz": 1.59}}}, "ground_state": {"method": "r²SCAN", "program": "dft", "energy_above_hull_meV_per_atom": 29, "magnetic_order": "none"}, "notes_on_the_results": {"notes": ["At Au2, a coarser mesh of k-points changes the gradient by 5%.", "By Löwdin's projections in the DFT code, Au1's d orbitals hold 9.74 electrons, and dxy + dx²−y² − (dxz + dyz)/2 − dz² is +0.02, with z along the axis of Vzz; Au3's d orbitals hold 9.69 electrons, and dxy + dx²−y² − (dxz + dyz)/2 − dz² is 0.00, with z along the axis of Vzz; Au4's d orbitals hold 9.68 electrons, and dxy + dx²−y² − (dxz + dyz)/2 − dz² is −0.03, with z along the axis of Vzz. These counts move charge from anions to cations, so they compare only between sites with like neighbours, and to about 0.03 electron. A positive imbalance makes Vzz more positive, but uneven p orbitals, which aren't counted, often outweigh it.", "The gradient at Au1, Au2, Au3 and Au4 is less sure than the known error says. Those of linear gold(I) were 11 to 38% too small, and those of square-planar gold(III) up to 1.9 mm/s off, most of all where the measured one is near zero.", "At Hf and Zn, a coarser mesh of k-points may change the gradient by up to a quarter, or by 0.04 × 10²¹ V/m² where it is small.", "Where the asymmetry is near 1, Vzz's sign and axis say little."]}, "run_times": {"this_property": ["r²SCAN single point with electric field gradients (11 atoms, 1,024 k-points): 26 s on 16 vCPUs (Intel Xeon).", "r²SCAN single point with electric field gradients on a coarser k-mesh as a check (11 atoms, 512 k-points): 1.9 min on 4 vCPUs (Intel Xeon).", "r²SCAN single point (11 atoms, 512 k-points): 28 s on 16 vCPUs (AMD EPYC).", "Together these used 22 vCPU-minutes."]}}